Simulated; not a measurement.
{"property": "adsorption energy", "adsorbate": "RuO4", "adsorbate_name": "ruthenium tetroxide", "adsorbate_formula": "O4Ru", "surface": "a free monolayer of WS₂", "series": ["Adsorption of compounds of Ru on a free monolayer of WS₂, changing the ligands", "Adsorption of RuO4 on layered materials, changing the material"], "definition": "The energy of the slab with one adsorbate, less those of the relaxed clean slab and the free adsorbate, so that a negative one means binding. It has no zero-point, thermal or spin–orbit term.", "method": "Plane-wave PAW DFT, with a dipole correction and Gaussian smearing of 0.01 eV, extrapolated to none. r²SCAN+rVV10 relaxed the slabs at a cutoff of 570 eV with a shifted 2×2 mesh. rev-vdW-DF2, RPBE-D3, HSE06-D3 and ωB97M-V are self-consistent single points on those structures, at 510 eV (570 for ωB97M-V). D3 is the dftd3 library's, with zero damping for RPBE and Becke–Johnson damping for HSE06. The free adsorbate is in a box, at Γ. The DFT code's cutoffs are the middle of a smooth edge, and its single points have its search for lower electronic states. The slab's runs have no spin, and that with the adsorbate was tested for a magnetic state.", "slab": "The sheet has the bulk crystal's lattice, and one atom is held so that it can't drift. Its cell has 32 S and 16 W, and one adsorbate on one side, which is 0.72 per nm².", "search": "The learned potential PET-MAD with D3 and another learned potential proposed poses from 208 starts and 48 further moves. DFT took a few steps in 10 trials, and went on to relax 3. The search was for the whole molecule, and didn't look for its reactions, whose products may lie much lower. Starts were put in contact, so a barrier may lie between the gas and a structure here.", "known_errors": "Against 9 measured energies of hydrocarbons, N₂ and CO on graphite or graphene, r²SCAN+rVV10 passed our check. It missed them by 0.01 eV on average (3% of their mean), and changes between like cases by 0.02 eV (7%). The other methods' errors in the energies were 6% in rev-vdW-DF2 and 6% in RPBE-D3. None of those adsorbates had Ru, so this case counts as unchecked. In 76 adsorptions of molecules on silicon and, less often, its oxide and nitride, mostly weak ones, the mean differences from our values corrected to CCSD(T) were 8% (0.05 eV) for r²SCAN+rVV10, 10% for rev-vdW-DF2, 12% for ωB97M-V, 15% for RPBE-D3 and 17% for HSE06-D3. In 70 random cases, two searches that were at least as thorough as this one differed by over 0.05 eV in five (by up to 1.2 eV, or about 50%), and in a sixth only one of them found a minimum with the molecule whole. So a lower structure is missed in a few per cent or more. In 25 cases, 1.3 to 2 times the area moved the energy by 0.02 eV on average (1%), and 0.19 at most. In 27 cases on nine crystalline faces, a slab half as thick again moved it by 0.01 eV on average (1%) and 0.08 at most, but on rutile TiO₂(110) the thickness moved it by up to 0.3 eV (12%).", "adsorption_energy_eV": {"r²SCAN+rVV10": -0.4, "rev-vdW-DF2": -0.34, "RPBE-D3": -0.47, "HSE06-D3": -0.57, "ωB97M-V": -0.39}, "agreement": "The 5 functionals agree on the sign. They span 0.23 eV, or 57% of r²SCAN+rVV10's value.", "in_r²SCAN+rVV10": {"geometry": {"about": "A bond here is a distance within 0.4 Å of the sum of two covalent radii, or 0.3 Å with H.", "binding": "No atom of it is within bonding distance of the surface, and it has no ordinary hydrogen bond.", "pair_that_comes_nearest_to_a_bond_ang": {"adsorbate Ru to surface S": 3.79}, "height_of_its_lowest_O_over_the_outermost_S_ang": 2.73, "its_most_changed_bonds_free_and_adsorbed_ang": {"Ru–O": [[1.682, 1.686], [1.682, 1.686], [1.682, 1.686], [1.682, 1.683]]}, "largest_move_in_the_slab_but_for_H_ang": {"S": 0.01}, "shortest_distance_to_its_periodic_images_ang": 9.94}, "parts_of_the_energy_eV": {"straining_the_slab": 0.0, "straining_the_adsorbate": 0.01, "joining_the_two_in_those_shapes": -0.41}, "rVV10's_term_within_the_whole_eV": -0.26, "bader_charges_e": {"net_on_the_adsorbate's_atoms": -0.09}, "dipole_of_the_free_adsorbate_debye": 0.0, "shift_of_the_vacuum_level_on_adsorption_eV": 0.1, "vibrations": {"about": "Harmonic and unscaled. The slab is fixed. Modes against the surface are rough, and those under 100 cm⁻¹ aren't listed.", "free_per_cm": [987, 986, 986, 966, 363, 363, 363, 336, 336], "adsorbed_per_cm": [983, 970, 970, 944, 356, 356, 343, 332, 332], "change_of_zero_point_energy_on_adsorption_eV": 0.01}, "other_relaxed_structures": [{"binding": "No atom of it is within bonding distance of the surface, and it has no ordinary hydrogen bond.", "energy_from_the_same_zero_eV": -0.37}], "structure": {"about": "In Å, from the slab's nearest atom, with z along the outward normal.", "cell_ang": [[12.682, 0.0, 0.0], [-6.341, 10.983, 0.0], [0.0, 0.0, 20.0]], "adsorbate": ["Ru 1.59 0.92 3.32", "O 2.96 1.71 2.74", "O 1.59 -0.66 2.73", "O 1.59 0.92 5.00", "O 0.22 1.71 2.73"], "nearest_atoms_of_the_slab": ["S 0.00 0.00 0.00", "S 1.59 2.76 0.00", "S 3.19 0.00 0.00", "S 1.59 -2.74 0.00", "S -1.58 2.75 0.00", "S 4.77 2.75 0.00", "W 1.59 0.92 -1.55", "S -1.58 -2.74 0.00", "S 0.01 5.50 0.00", "S 4.76 -2.74 0.00"]}}, "orbital_levels_from_the_vacuum_eV": {"about": "A thin slab's edges differ from a thick crystal's, and may be those of either face. An empty level within 1.2 eV of the vacuum is left out.", "r²SCAN+rVV10": {"clean_slab_over_the_whole_zone": {"highest_filled": -5.95, "lowest_empty": -3.98}, "free_adsorbate": {"highest_filled": -9.23, "lowest_empty": -5.73}, "clean_slab_on_the_mesh": {"highest_filled": -6.01, "lowest_empty": -3.9}, "with_the_adsorbate_on_the_mesh": {"highest_filled": -6.09, "lowest_empty": -5.66, "shares_of_those_on_the_adsorbate": [0.01, 0.98]}}, "HSE06": {"clean_slab_over_the_whole_zone": {"highest_filled": -6.12, "lowest_empty": -3.79}, "free_adsorbate": {"highest_filled": -10.05, "lowest_empty": -5.56}, "clean_slab_on_the_mesh": {"highest_filled": -6.19, "lowest_empty": -3.69}, "with_the_adsorbate_on_the_mesh": {"highest_filled": -6.25, "lowest_empty": -5.5, "shares_of_those_on_the_adsorbate": [0.0, 0.98]}}}, "runs_below": "They are those on the slab with its adsorbate, and any that ran out of memory. The references' had like inputs, and are left out with their warnings. The first steps were stopped after six on purpose, which the DFT code can call a failure.", "run_times": ["relaxations with a learned potential, and not DFT (53 atoms): 12 s on one shared H100.", "search for poses with the learned potential PET-MAD-S 1.6.0 and D3 (53 atoms): 443 s on 16 vCPUs (AMD EPYC).", "r²SCAN+rVV10 first steps from several poses in the DFT code, 3 runs (53 atoms): 250 to 625 s each on 8 vCPUs (Intel Xeon).", "r²SCAN+rVV10 forces at displaced structures, for vibrations, in the DFT code (53 atoms): 1,637 s on 8 vCPUs (Intel Xeon).", "r²SCAN+rVV10 single point, 2 runs (53 atoms): 544 to 810 s each on 8 vCPUs (Intel Xeon).", "rev-vdW-DF2 and RPBE single points (53 atoms): 41 s on 8 vCPUs (AMD EPYC).", "HSE06 single point (53 atoms): 1,656 s on 8 vCPUs (Intel Xeon).", "run in the DFT code that needed more memory: 5,697 s on 8 vCPUs (Intel Xeon).", "ωB97M-V single point (53 atoms): 2,173 s on 16 vCPUs (AMD EPYC)."]}